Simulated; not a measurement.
{"formula": "WFe2Ni", "space_group": "I-4m2", "property": "plasma frequency and Fermi velocity", "method": {"name": "r²SCAN", "program": "The DFT code and BoltzTraP2 26.3.1", "known_error": "In our tests on 28 metals, its plasma frequencies missed the measured ones by 13% in the median and were mostly too high, most of all in the magnets Fe and FeSn, at 1.7 and 2.6 times the measured."}, "notes": ["BoltzTraP2 interpolated the bands from 380 irreducible k-points. The sums over the Fermi surface are at 300 K, without spin–orbit coupling. The plasma frequency is Drude's, unscreened. All electrons are taken to have one mean free path λ, which isn't calculated. Correlations that make electrons heavier are left out.", "These are the figures of the magnetic order that is given, and can change much with that order.", "The remaining notes are on the crystal's structure and ground state.", "r²SCAN puts the magnetic metals Cr, Fe and Co too low in energy beside many of their compounds, so one that has been made can seem unstable, most of all where that element is among its competing phases.", "r²SCAN can give a metal moments that are too large, or that the real one lacks, and can choose the wrong order."], "values": {"plasma_frequency_eV": 4.56, "rms_fermi_velocity_1e5_m_per_s": 4.1, "resistivity_times_mean_free_path_1e-16_ohm_m2": 10.5, "lowest_plasma_frequency_eV": 4.33, "highest_plasma_frequency_eV": 4.67, "resistivity_times_mean_free_path_along_best_axis_1e-16_ohm_m2": 10.0, "resistivity_times_mean_free_path_along_worst_axis_1e-16_ohm_m2": 11.7, "spin_polarisation_of_current_percent": -13}, "structure": {"cell": {"a": 3.701, "c": 7.058}, "sites": [["W", "2a", 0, 0, 0], ["Fe", "2b", 0, 0, 0.5], ["Fe", "2c", 0, 0.5, 0.25], ["Ni", "2d", 0, 0.5, 0.75]], "relaxed_in": "r²SCAN", "starting_structure": "a calculated one from the Alexandria database"}, "ground_state": {"method": "r²SCAN", "program": "dft", "energy_above_hull_meV_per_atom": 203, "magnetic_order": "ferromagnetic"}, "notes_on_the_results": {"notes": ["The plasma frequency is 4.67 eV in the ab plane and 4.33 along c, with a root mean square of 4.56.", "The resistivity times λ is 10.0 × 10⁻¹⁶ Ω m² in the ab plane and 11.7 along c, with a harmonic mean of 10.5.", "The mean plasma frequency is 3.01 eV for the majority spin and 3.43 eV for the minority spin, which add in squares. In these sums the two spins have 0.19 and 0.39 states per eV and atom, with root-mean-square velocities of 4.73 and 3.75 × 10⁵ m/s. With one relaxation time, the current's spin polarisation is 13%, in favour of the minority spin."]}, "run_times": {"this_property": ["r²SCAN single point with band energies, 3 runs (4 atoms, 4,500 k-points, spin-polarised): from 12 s (bands at 153 k-points) to 30 s (bands at 320 k-points) on 16 vCPUs (Intel Xeon), summing to 64 s.", "BoltzTraP2, band interpolation and Boltzmann transport, 2 runs (4 atoms, 9 bands): 7 s (153 irreducible k-points) and 8 s (380 irreducible k-points) on 4 vCPUs (AMD EPYC).", "Together these used 18 vCPU-minutes."]}}